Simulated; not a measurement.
{"formula": "PtAgZn2", "space_group": "Fm-3m", "property": "Bader charges", "method": {"name": "r²SCAN, with Bader's analysis of the density", "program": "our DFT code", "known_error": "In our tests on over 100 crystals, our DFT code's and VASP's mean charges of an element differed by 0.01 e in the median, and by about 0.3 e at most, in perchlorates, where our DFT code's match a calculation with all the electrons."}, "notes": ["A Bader charge is not an oxidation state: in a salt it's usually smaller, and in an alloy it also counts how the atoms share the space.", "Our own script averages the atoms' charges, and gives any maximum of the density on a bond between two like atoms of a non-metal or metalloid to those atoms.", "Electrons between the atoms, as in an electride, count as an atom's unless the density has a maximum there.", "The values leave out spin–orbit coupling."], "structure": {"cell": {"a": 6.179}, "sites": [["Pt", "4a", 0, 0, 0], ["Ag", "4b", 0.5, 0.5, 0.5], ["Zn", "8c", 0.25, 0.25, 0.25]], "relaxed_in": "r²SCAN", "starting_structure": "a calculated one from the Alexandria database"}, "values": {"mean_charges_e": {"Pt": -1.0, "Ag": -0.06, "Zn": 0.53}, "mean_basin_volumes_Å3": {"Pt": 20.6, "Ag": 15.9, "Zn": 11.3}}, "ground_state": {"method": "r²SCAN", "program": "our DFT code", "energy_above_hull_meV_per_atom": 38, "magnetic_order": "none"}, "run_times": {"this_property": ["Our DFT code, r²SCAN single point with Bader charges (4 atoms, 15×15×15 k-mesh): 11 s on 4 vCPUs (AMD EPYC)."]}}